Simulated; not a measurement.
{"formula": "CsH", "space_group": "Fm-3m", "property": "the elastic constants, and the bulk, shear and Young's moduli", "method": {"name": "small strains, starting from the crystal as relaxed in optB86b-vdW", "program": "VASP 6.6.1", "run_in": "optB86b-vdW", "as_run": ["VASP strained the relaxed crystal, in optB86b-vdW."], "in_general": "The cell is strained slightly along each independent direction, its atoms are relaxed, and the elastic constants are read from the stresses, in the ground state's own method and magnetic order. The moduli are Hill's means for a dense polycrystal at 0 K. They say how a perfect crystal gives at first, and nothing of when it yields or breaks. Our DFT code, VASP or ABINIT gives the forces and stresses, and our own scripts fit the constants to them. Outside our DFT code they also relax the atoms, and they correct VASP's stress for its cutoff."}, "notes": ["VASP strained the relaxed crystal, in optB86b-vdW."], "values": {"bulk_modulus_in_GPa": 11, "shear_modulus_in_GPa": 7, "Young's_modulus_in_GPa": 18}, "structure": {"cell": {"a": 6.287}, "sites": [["Cs", "4a", 0, 0, 0], ["H", "4b", 0.5, 0.5, 0.5]], "relaxed_in": "optB86b-vdW", "starting_structure": "a measured one from the Crystallography Open Database"}, "notes_on_the_results": {"notes": ["Elastic constants in GPa (atoms relaxed under strains of about 1%): C₁₁ = 28.5, C₁₂ = 1.8, C₄₄ = 5.0.", "A polycrystal, by Hill's mean: bulk modulus 10.7 GPa, shear modulus 7.5 GPa, Young's modulus 18.2 GPa, Poisson's ratio 0.22."]}, "run_times": {"this_calculation": ["The learned potential PET-OMat, finite-difference Hessian to precondition DFT's relaxation, 2 runs (2 atoms): 1 s each on 4 vCPUs (AMD EPYC).", "VASP, optB86b-vdW relaxation in a fixed cell for the elastic constants, 2 runs (2 atoms, 7×7×7 k-mesh, 1 step): 19 to 23 s each on 16 vCPUs (AMD EPYC).", "Together these used 11 vCPU-minutes."]}}